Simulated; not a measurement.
{"formula": "La16Al13", "space_group": "P-62m", "property": "relaxed structure and formation energy", "method": {"name": "r²SCAN", "program": "dft", "known_error": "On alloys and other crystals with few anions or none in our tests, it missed measured formation enthalpies by 0.05 eV per atom and volumes by 1.5% on average. Its competing phases and elements may have used one too. Put on one zero, their energies agreed within 0.13 meV per atom in nine of ten, but about one magnetic run in fifty ended in another state."}, "notes": ["A learned potential took the relaxation's first steps, and DFT finished it. No distortion of lower symmetry was looked for, except any that an order of spins or orbitals brings, so the crystal may be unstable against one.", "The hull is built from a list of measured and predicted phases of these elements, in the same method. Most of those were relaxed by a learned potential and then loosely by DFT, which in a few left the potential's cell as it was.", "The states at the Fermi level are averaged over about 0.1 eV.", "A label such as La1 counts that element's sites, in the structure's order.", "The formation energy is relative to double hcp La and fcc Al.", "Our list of phases has no other structure of this formula, so none was compared."], "caution": "Some of these results are doubtful; see the notes after them.", "values": {"formation_energy_eV_per_atom": -0.418, "energy_above_hull_meV_per_atom": 5, "cohesive_energy_eV_per_atom": 4.2, "band_gap_eV": 0.0, "states_at_fermi_level_per_eV_per_atom": 0.71, "unenhanced_sommerfeld_coefficient_mJ_per_K2_per_mol_of_atoms": 1.68, "density_g_per_cm3": 5.21, "volume_Å3_per_atom": 28.29, "magnetic_order": "ferrimagnetic", "kind_of_order_is_decided_in_this_method": false, "net_moment_μB_per_formula_unit": 0.43, "dimensions_of_bonding": 3, "is_polar": false, "nearest_neighbours_Å": {"Al–Al": 2.66, "La–Al": 3.22}, "neighbours": {"La1": "6 Al (2 at 3.27, 2 at 3.43 and 2 at 3.59 Å) and 8 La (4 at 3.65, 2 at 3.70 and 2 at 4.18 Å)", "La2": "9 Al at 3.22 to 3.62 Å and 8 La (2 at 3.64, 2 at 4.05 and 4 at 4.07 Å)", "La3": "7 Al (3 at 3.31, 3 at 3.35 and 1 at 3.78 Å) and 4 La (3 at 3.44 and 1 at 3.67 Å)", "La4": "6 Al at 3.32 to 3.66 Å and 7 La at 3.44 to 4.05 Å", "Al1": "11 La (6 at 3.39, 3 at 3.43 and 2 at 3.78 Å)", "Al2": "3 Al at 2.68 Å and 9 La (3 at 3.59, 3 at 3.62 and 3 at 3.66 Å) [icosahedron]", "Al3": "2 Al at 2.66 Å (124° apart) and 7 La (1 at 3.22, 4 at 3.31 and 2 at 3.35 Å)", "Al4": "2 Al at 2.66 and 2.68 Å (131° apart) and 8 La at 3.27 to 3.50 Å"}, "lowest_mixture_of_other_formulas": [{"formula": "LaAl", "space_group": "Cmcm", "share_of_atoms": 0.793, "formation_energy_eV_per_atom": -0.466, "structure_is_from": "the Materials Project"}, {"formula": "La3Al", "space_group": "P6_3/mmc", "share_of_atoms": 0.207, "formation_energy_eV_per_atom": -0.259, "structure_is_from": "the Materials Project"}], "energy_above_that_mixture_meV_per_atom": 5}, "measured": ["Measured at an unlisted temperature: a = 9.166 Å and c = 11.224 Å (Zeitschrift für Kristallographie 220, 115, 2005; COD 8104041). The relaxed volume is 0.5% larger. In the measured cell, the relaxed fractional coordinates put every atom within 0.03 Å of its measured place.", "Measured: volume 28.16 Å³/atom (diffraction)."], "structure": {"cell": {"a": 9.184, "c": 11.231}, "sites": [["La", "3f", 0.263, 0, 0], ["La", "3g", 0.7712, 0, 0.5], ["La", "4h", "1/3", "2/3", 0.3364], ["La", "6i", 0.6116, 0, 0.1643], ["Al", "2c", "1/3", "2/3", 0], ["Al", "2e", 0, 0, 0.2371], ["Al", "3g", 0.4206, 0, 0.5], ["Al", "6i", 0.2849, 0, 0.2907]], "relaxed_in": "r²SCAN", "before_relaxation": {"source": "a measured one from the Crystallography Open Database", "space_group": "P-62m", "cell": {"a": 9.166, "c": 11.224}, "sites": [["La", "3f", 0.2605, 0, 0], ["La", "3g", 0.7695, 0, 0.5], ["La", "4h", "1/3", "2/3", 0.338], ["La", "6i", 0.6143, 0, 0.1638], ["Al", "2c", "1/3", "2/3", 0], ["Al", "2e", 0, 0, 0.2362], ["Al", "3g", 0.4208, 0, 0.5], ["Al", "6i", 0.2856, 0, 0.29]]}}, "notes_on_the_results": {"notes": ["The magnetic order is undecided, since the lowest states are too close to rank with confidence. DFT often gives a metal weak moments that the real one lacks, so this one's may not be real."]}, "run_times": {"relaxation_and_ground_state": ["r²SCAN single point (29 atoms, 18 k-points, spin-polarised): 2.4 min on 4 vCPUs (AMD EPYC).", "r²SCAN single point, 11 runs: from 14 s (29 atoms, 4×4×4 k-mesh, light settings) to 5.3 min (29 atoms, 4×4×4 k-mesh, spin-polarised, light settings) on 16 vCPUs (AMD EPYC), summing to 18 min.", "r²SCAN relaxation, 2 runs (29 atoms, 4×4×4 k-mesh): 26 s (4 steps) and 3.4 min (spin-polarised, 6 steps) on 16 vCPUs (AMD EPYC).", "r²SCAN single point with band energies (29 atoms, 180 k-points, bands at 52 k-points, spin-polarised): 4.4 min on 16 vCPUs (AMD EPYC).", "Together these used 7.1 vCPU-hours."]}}